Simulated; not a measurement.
{"material": "amorphous C₅₉H₃₁Si₁₀ at 1.977 g/cm³", "family": "covalent amorphous films", "design": {"base": "C", "second": "H", "second_percent": 31, "third": "Si", "third_percent": 10, "fourth": null, "fourth_percent": 0, "packing": 77}, "nominal_atomic_percent": {"C": 59.0, "H": 31.0, "Si": 10.0}, "method": "Learned potentials (NEPs) cooled 6 melts of about 129 atoms (starting temperature 3700 to 4000 K) at 8.6 to 35 K/ps, at the design's density. Of several coolings of each, the amorphous one of lowest energy was annealed by the learned potential PET-MAD. The amorphous ones were 6 from NEP89. r²SCAN+rVV10 then relaxed each glass's atoms at 0 K. Springs hindered gas molecules from forming while it was hot, and where there is Si they also hinder any O from bonding to C or H. The density is an input. So fast a quench leaves far more dangling bonds than a real film has, and the composition may really crystallise or unmix. VASP then calculated the cells in r²SCAN+rVV10 at one k-point, without spin. A cell counts as relaxed if no force is over 0.15 eV/Å. A learned potential proposes how the ions follow a strain or a field, and directions in which it slides are pinned. That can leave one cell's modulus a fifth too high. The moduli are Voigt's averages, an upper bound. Neighbours are counted within 0.4 Å of the sum of their covalent radii but not across four-membered rings, and their means are over the atoms other than hydrogen. The mean bond length averages each kind of bond's median, and leaves out bonds to hydrogen. The formation energy is from the elements' crystals and molecules, whose runs had their own cutoff and k-meshes, with no correction. The electrons' responses are plain r²SCAN's. The spectrum is of independent electrons on a finer mesh, with the empty bands raised by HSE06's shift. The index is at 633 nm, from ε∞ in a finite field, with that spectrum's dispersion. A defect's absorption can pull a cell's index below √ε∞.", "check_against_measurements": {"summary": "Against measurements on deposited films, at their measured densities, this method's mean error, and its root-mean-square error in a change, were: Young's modulus 15% high and 31% (9 cases, and 4 with no value); index 31% high and 76% (10 cases, and 7 with no value); dielectric constant κ 4% low and 23% (13 cases, and 1 with no value). Over amorphous materials of all sorts, they were 1% high and 2% for 50 bond lengths, and 1% high and 13% for 53 coordination numbers. The index did no better than predicting no change. No formation energy or thermal conductivity was compared.", "properties": {"Young's modulus": {"bar": "missed, with an error in a change of 31%, against a bar of 22% and 143% for predicting no change", "least_change_taken_as_resolved": "37%"}, "dielectric constant κ": {"bar": "missed, with an error in a change of 23%, against a bar of 15% and 40% for predicting no change", "least_change_taken_as_resolved": "27%"}, "mean bond length": {"bar": "missed, with an error in a change of 2.7% among films, against a bar of 2% and 22% for predicting no change", "least_change_taken_as_resolved": "4%"}, "mean coordination number": {"bar": "missed, with an error in a change of 13% (15% among films), against a bar of 10% and 69% for predicting no change", "least_change_taken_as_resolved": "17%"}}, "failed": {"refractive index": "an error in a change of 76%, against a bar of 3.5% and 18% for predicting no change"}}, "density_g_per_cm3": {"mean": 1.977, "standard_error": 0.0, "cells": 6}, "youngs_modulus_gpa": {"mean": 118.426, "standard_error": 6.348, "cells": 6}, "mean_coordination": {"mean": 3.402, "standard_error": 0.023, "cells": 6}, "mean_bond_length_angstrom": {"mean": 1.608, "standard_error": 0.008, "cells": 6}, "formation_energy_ev_per_atom": {"mean": 0.22, "standard_error": 0.009, "cells": 6}, "pressure_gpa": {"mean": 2.865, "standard_error": 0.64, "cells": 6}, "reuss_lower_bound_on_youngs_modulus_gpa": 89.787, "neighbours": {"C": {"C": {"number": 2.442, "median_distance_angstrom": 1.439}, "H": {"number": 0.488, "median_distance_angstrom": 1.091}, "Si": {"number": 0.385, "median_distance_angstrom": 1.905}}, "H": {"C": {"number": 0.929, "median_distance_angstrom": 1.091}, "Si": {"number": 0.071, "median_distance_angstrom": 1.486}}, "Si": {"C": {"number": 2.256, "median_distance_angstrom": 1.905}, "H": {"number": 0.218, "median_distance_angstrom": 1.486}, "Si": {"number": 1.436, "median_distance_angstrom": 2.363}}}, "notes_on_the_results": {"remarks": ["Cell 1 gave no response to a field. Its gap in r²SCAN is under 0.25 eV, which is too narrow for a finite field.", "Cell 2 gave no response to a field. Its gap in r²SCAN is under 0.25 eV, which is too narrow for a finite field.", "Cell 3 gave no response to a field. Its gap in r²SCAN is under 0.25 eV, which is too narrow for a finite field.", "Cell 4 gave no response to a field. Its ε∞ was very uneven or far too large, as a level in the gap can make it, and is left out.", "HSE06's highest filled and lowest empty levels at Γ, which may be a defect's, lie 0.14, 0.18, 0.27, 0.81 eV apart in the cells. It puts the six levels on each side of the gap 0.51 eV further apart, on average, than r²SCAN does."]}, "run_times": ["melt and quenches on learned NEPs in LAMMPS, and an anneal on PET-MAD-S 1.6, 6 runs (129 to 130 atoms): 7,954 to 9,348 s each on 4 vCPUs (AMD EPYC).", "r²SCAN+rVV10 relaxation in VASP, 6 runs (129 to 130 atoms): 417 to 1,391 s each on 16 vCPUs (AMD EPYC, Intel Xeon).", "r²SCAN response to a field in VASP, with no result, 3 runs: 78 to 101 s each on 16 vCPUs (AMD EPYC).", "r²SCAN+rVV10 elastic constants in VASP, 6 runs (129 to 130 atoms): 943 to 1,342 s each on 16 vCPUs (AMD EPYC).", "HSE06 levels in VASP, 4 runs (129 atoms): 108 to 749 s each on 16 vCPUs (AMD EPYC, Intel Xeon).", "r²SCAN optical spectrum in VASP, 4 runs (129 atoms): 333 to 963 s each on 16 vCPUs (AMD EPYC, Intel Xeon).", "r²SCAN response to a field in VASP (129 atoms): 1,403 s on 16 vCPUs (AMD EPYC).", "r²SCAN+rVV10 force constants in VASP (129 atoms): 794 s on 16 vCPUs (Intel Xeon)."]}